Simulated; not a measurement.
{"formula": "InAl3P4", "space_group": "P-43m", "property": "point defect", "of": {"defect": "P vacancy"}, "method": {"name": "r²SCAN supercell at one k-point, searched from several starting structures in PBEsol, corrected for its size, and set against HSE06's band edges, with the energies of the states that are stable or nearly so from a larger supercell of 96 atoms", "program": "VASP 6.6.1, with our DFT code for the band edges and the permittivity, and pydefect 0.10.1 for the correction", "known_error": "Seven anion vacancies' levels were 0.6 eV from measured ones on average; formation energies were 0.5 eV off for Schottky and Frenkel pairs, nearly all in halides, and a like calculation of neutral oxygen vacancies was 0.8 eV off; those tests had no larger supercell."}, "notes": ["The remaining notes are on the crystal's structure and ground state.", "The gap in r²SCAN is typically 20 to 30% too narrow, by our tests."], "caution": "Some of these results are doubtful; see the notes after them.", "values": {"host_band_gap_eV": 2.41, "stable_charges": [3, 1, 0, -1, -2], "transition_levels": [{"charges": "+3/+1", "above_valence_band_eV": 0.3, "below_conduction_band_eV": 2.11}, {"charges": "+1/0", "above_valence_band_eV": 1.63, "below_conduction_band_eV": 0.78}, {"charges": "0/-1", "above_valence_band_eV": 1.78, "below_conduction_band_eV": 0.63}, {"charges": "-1/-2", "above_valence_band_eV": 2.35, "below_conduction_band_eV": 0.06}], "formation_energy_with_fermi_level_at_valence_band_top_eV": {"+3": 1.11, "+2": 1.53, "+1": 1.72, "0": 3.35, "-1": 5.13, "-2": 7.48, "-3": 10.03}, "formation_energy_with_fermi_level_in_mid_gap_eV": 2.92, "growth_for_these_energies": {"favours_the_defect": "most", "chemical_potentials_from_elements_at_0_K_eV": {"P": -0.76}, "in_equilibrium_with": ["the phases into which the crystal would decompose, in its place", "elemental In", "solid AlP from the Materials Project"]}, "opposite_growth": {"chemical_potentials_from_elements_at_0_K_eV": {"P": 0.0}, "in_equilibrium_with": ["the phases into which the crystal would decompose, in its place", "elemental P"], "adds_to_formation_energy_eV": 0.75}, "unpaired_electrons": {"+3": 0, "+1": 0, "0": 1, "-1": 0, "-2": 1}, "capture_of_a_carrier": {"charge_before": 0, "captures": "hole", "zero_phonon_line_eV": 1.63, "relaxation_energy_eV": 0.39, "mean_phonon_energy_meV": 27, "huang_rhys_factor": 14.4, "classical_barrier_to_nonradiative_capture_eV": 1.0, "emission_peak_if_radiative_eV": 1.24, "emission_width_at_300_K_eV": 0.35}}, "structure": {"cell": {"a": 5.58}, "sites": [["In", "1a", 0, 0, 0], ["Al", "3c", 0, 0.5, 0.5], ["P", "4e", 0.261, 0.261, 0.261]], "relaxed_in": "r²SCAN", "starting_structure": "an ordered model of a disordered alloy, made by putting other elements into a structure from the Materials Project or the Crystallography Open Database and relaxing it with the learned potential PET-OMat"}, "ground_state": {"method": "r²SCAN", "program": "our DFT code", "energy_above_hull_meV_per_atom": 12, "magnetic_order": "none"}, "notes_on_the_results": {"notes": ["Charges from +3 to −3 were calculated, in a supercell of 48 atoms whose images lie 9.7 Å apart. There, at one mean-value k-point, away from Γ, VASP relaxed 20 defect structures with PBEsol, and then, with r²SCAN, the best at each charge that the defect held. A relaxation stops, often at its first step in the second functional, once it is predicted to gain under 4 meV more in the first or 8 meV in the second, and that gain is counted. One that runs out of steps may have up to 50 meV left. The size correction (after Kumagai and Oba) uses a static permittivity of 10.2.", "Aligned by the mean electrostatic potential, HSE06's valence-band top lies 0.30 eV below r²SCAN's, and its conduction-band bottom 0.05 eV above r²SCAN's, whose gap is 2.06 eV with the supercell's settings. Unless it is said below, a deep level stays put while those edges move, so its depth changes by that edge's shift.", "With r²SCAN, VASP also relaxed the states that are stable or nearly so in a larger supercell, of 96 atoms whose images lie 13.7 Å apart, and corrected them likewise. That changed their energies by 0.00 eV at +3, +0.01 eV at +2, −0.02 eV at +1, +0.04 eV at 0, +0.09 eV at −1, −0.01 eV at −2 and +0.07 eV at −3. The results include those changes, while the structures, the relaxation that follows a capture and any other state's energy are the first cell's. Counting from the valence-band top, the first cell alone gave (+3/+1) at 0.31 eV; (+1/0) at 1.57 eV; (0/−1) at 1.72 eV.", "The level (+3/+1) takes more than one electron at once (negative U), and there the charge +2 lies 0.11 eV higher.", "At a charge of +3, its 3 nearest Al (at first 2.38 Å away) move about 0.6 Å outwards, and its nearest In (at first 2.52 Å away) moves about 0.4 Å outwards. At a charge of +1, its 3 nearest Al (at first 2.38 Å away) move by 0.1 to 0.3 Å outwards, and its nearest In (at first 2.52 Å away) moves about 0.6 Å inwards. At a charge of 0, with one unpaired electron and 48% of the atoms' spin on three Al, its 3 nearest Al (at first 2.38 Å away) move about 0.05 Å outwards, and its nearest In (at first 2.52 Å away) moves about 0.75 Å inwards. At a charge of −1, its 3 nearest Al (at first 2.38 Å away) move by up to 0.3 Å inwards, and its nearest In (at first 2.52 Å away) moves about 0.6 Å inwards. At a charge of −2, with one unpaired electron and 50% of the atoms' spin on two Al and one In, one In atom nearby moves 1.3 Å towards the site, and then has 3 Al at 2.75 to 2.95 Å and 3 P at 2.90 to 3.02 Å.", "These energies put the crystal 12 meV per atom above its competing phases of other formulas, which is within the functional's error, so it is taken as level with them, which narrows the chemical potentials' range or fixes them.", "At a charge of 0 the defect can capture a hole from the valence-band top, which frees 1.63 eV. The atoms then move, by 4.3 amu^½ Å in mass-weighted distance, and give 0.39 eV to phonons, so the emission peaks at 1.24 eV. Of that relaxation, 0.05 eV is the correction for the cell's size, mostly for the ions' polarisation beyond it. The motion and its forces are only those within the cell. By the forces that set off that motion, the phonons' mean energy is 27 meV, and so the Huang–Rhys factor is 14. That makes the band 0.24 eV wide at half its height in the cold, and 0.35 eV at 300 K. The two states' parabolas cross 1.00 eV up, which is the classical barrier to capture without light. Any error in HSE06's gap passes into these energies. Stiff modes rule the phonons' mean energy, so the Huang–Rhys factor is a lower bound. In our tests in GaN, this method's emission peaks were 0.15 to 0.9 eV too low.", "That near the conduction-band bottom, and at so high a charge, (−1/−2) may not lie in the gap at all, given the error of the correction for the cell's size.", "The size correction reaches 2.0 eV in the first supercell, so the energy at a charge of −3 is less sure. The charge 0 is stable by only 0.08 eV, which is within this method's error, so it may not be stable at all. Only the nearest neighbours are listed, so longer bonds may be left out. HSE06 often makes so wide a gap too narrow, by a few tenths of an eV or, in the widest, by over 2 eV, so levels may lie further from one edge or both than is given, and one just inside the true gap may be missed. The edges' error also passes into the formation energies of charged states, and of those with a shallow or localised carrier."]}, "run_times": {"this_property": ["Our DFT code, r²SCAN single point (8 atoms, 54 k-points): 6 s on 4 vCPUs (AMD EPYC).", "Our DFT code, HSE06 single point (8 atoms, 54 k-points): 10 s on 16 vCPUs (AMD EPYC).", "Our DFT code, r²SCAN single point with band energies (8 atoms, 108 k-points, bands at 4 k-points): 5 s on 4 vCPUs (AMD EPYC).", "Our DFT code, r²SCAN DFPT Γ-point phonons, permittivity and Born charges with their ground state (8 atoms, 5×5×5 k-mesh, 5×5×5 k-mesh for the density and further k-points of its own for the field's response): 13 s on 16 vCPUs (AMD EPYC).", "pydefect, finite-size charge corrections, 31 runs: 2 to 3 s each on 4 vCPUs, summing to 66 s.", "Its runs, timed or not, include those on the perfect crystal, and any on an element, but not those behind its hull of competing phases."]}}